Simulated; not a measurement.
{"formula": "FeAuBr4", "space_group": "P-42c", "property": "band gap", "method": {"name": "HSE06, without phonons or spin–orbit coupling, but for the values that name the coupling", "program": "dft", "known_error": "In our tests on 44 magnetic insulators of 3d metals, HSE06 missed the measured gap, mostly an edge of absorption, by 0.7 eV on average, and was usually too wide."}, "notes": ["That is with the moments along c, and is only an estimate, since a magnet's band edges may be other states in the two methods.", "The remaining notes are on the crystal's structure and ground state.", "r²SCAN+U+rVV10 can choose the wrong magnetic order, or give one to a crystal that really has none."], "values": {"band_gap_eV": 1.9, "gap_type": "indirect", "valence_top_at": "M", "conduction_bottom_at": "Γ", "least_direct_gap_eV": 2.12, "least_direct_gap_at": "Γ", "band_gap_with_spin_orbit_eV": 1.81, "sizes_of_the_largest_moments_within_atomic_spheres_μB": {"Fe": 3.91, "Br": 0.12}}, "structure": {"cell": {"a": 5.743, "c": 11.042}, "sites": [["Fe", "2b", 0.5, 0, 0.25], ["Au", "2e", 0, 0, 0], ["Br", "8n", 0.2612, 0.2742, 0.6326]], "relaxed_in": "r²SCAN+U+rVV10 (U = 2.5 eV on Fe)", "starting_structure": "a calculated one from the Alexandria database"}, "ground_state": {"method": "r²SCAN+U+rVV10", "program": "dft", "energy_above_hull_meV_per_atom": 130, "band_gap_eV": 1.28, "band_gap_with_spin_orbit_eV": 1.2, "magnetic_order": "antiferromagnetic"}, "notes_on_the_results": {"notes": ["The gap with spin–orbit coupling is HSE06's, less the 0.09 eV that the coupling takes from the gap in r²SCAN+U+rVV10 on this structure."]}, "run_times": {"this_property": ["HSE06 single point with band energies (12 atoms, 18 k-points, bands at 6 k-points, spin-polarised): 46 s on 16 vCPUs (Intel Xeon)."]}}